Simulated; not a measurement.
{"formula": "PtSeO3", "space_group": "C2/m", "property": "orbital make-up of the electronic states", "method": {"name": "r²SCAN+rVV10, with Löwdin's projections of the states", "program": "our DFT code", "known_error": "In our tests on 61 crystals, our DFT code and VASP agreed within 0.05 eV on a centre and 1 point on a share nine times in ten, but another choice of orbitals often changes a share by 10 to 60% of itself, and typically moves a centre by 0.1 eV, or by 0.3 for an early metal's d and 0.7 for a metal's p."}, "notes": ["Our DFT code projects the states on free atoms' orbitals, made orthogonal by Löwdin's method, and our own script averages over energy, so counts and shares are approximate.", "A shell's centre is the mean energy of the middle 80% of its filled states, over all its element's atoms, and its marks are the means around their 10% and 90% points. Its count includes its share of the bonds, so a formally empty shell has one too.", "What a shell has below the lowest energy that is counted, as in the 2s bands of N, O and F, is left out, so its count can be short.", "Energies are from the valence-band top, and states are counted down to −12 eV. A shell may have gaps between its marks, so its centre is a mean and needn't be a level. Weight in a distant band can pull a mark far out, and the centre too.", "The shares of the highest filled and the lowest empty state are means over any states that are degenerate with them. Those within 0.3 eV can differ, since a flatter band nearby can outweigh that state.", "The rest of the states lies in shells that aren't named, such as most elements' outer s, or in no orbital, as between the atoms. Most metals' empty p shells aren't projected on, so their neighbours' counts and shares take in part of that weight.", "These states are calculated without spin–orbit coupling, which would split Pt 5d and Se 4p.", "The remaining notes are on the crystal's structure and ground state.", "With spin–orbit coupling a gap in r²SCAN+rVV10 is usually too narrow, so it needn't be nearer the real one than the gap without."], "caution": "The crystal's structure or ground state is in some doubt; see the notes after the results.", "values": {"filled_shells": {"Pt 5d": {"electrons_per_atom": 8.3, "centre_eV": -2.14, "lower_mark_eV": -6.5, "upper_mark_eV": -0.6}, "Se 4p": {"electrons_per_atom": 2.1, "centre_eV": -6.62, "lower_mark_eV": -8.8, "upper_mark_eV": -2.6}, "O 2p": {"electrons_per_atom": 4.7, "centre_eV": -5.23, "lower_mark_eV": -8.4, "upper_mark_eV": -2.3}}, "shares_within_0.3_eV_of_the_valence_band_top_percent": {"Pt 5d": 78, "O 2p": 12, "Se 4p": 1, "the rest": 9}, "shares_within_0.3_eV_of_the_conduction_band_bottom_percent": {"Pt 5d": 45, "Se 4p": 21, "O 2p": 16, "the rest": 19}, "shares_of_the_highest_filled_state_percent": {"Pt 5d": 81, "O 2p": 8, "Se 4p": 1, "the rest": 10}, "shares_of_the_lowest_empty_state_percent": {"Pt 5d": 46, "Se 4p": 21, "O 2p": 14, "the rest": 19}}, "structure": {"cell": {"a": 6.775, "b": 6.977, "c": 6.96, "beta": 117.62}, "sites": [["Pt", "4e", 0.25, 0.25, 0], ["Se", "4i", 0.1756, 0, 0.3633], ["O", "4i", 0.1055, 0, 0.8616], ["O", "8j", 0.2234, 0.3054, 0.7057]], "relaxed_in": "r²SCAN+rVV10", "starting_structure": "a calculated one from the Alexandria database"}, "ground_state": {"method": "r²SCAN+rVV10", "program": "our DFT code", "energy_above_hull_meV_per_atom": 95, "magnetic_order": "none"}, "notes_on_the_results": {"notes": ["The remaining notes are on the crystal's structure and ground state.", "Another structure of this formula, one built by analogy with a form of PdSeO₃, in space group P2_1/m, lies 16 meV per atom below the crystal.", "In our tests on compounds of Rh, Ir, Pd, Pt or Au with oxygen or a halogen, so narrow a gap in r²SCAN+rVV10 was typically 45 to 65% narrower than HSE06's, which may itself be too wide."]}, "run_times": {"this_property": ["Our DFT code, r²SCAN+rVV10 single point with density of states (10 atoms, 245 k-points, 1,296-point k-mesh for the density of states): 23 s on 16 vCPUs (AMD EPYC)."]}}